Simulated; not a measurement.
{"property": "capture of carriers at a defect's level", "host": "monoclinic ZrO₂", "formula": "ZrO2", "space_group": "P2_1/c", "defect": "an interstitial O", "symbol": "O_i", "level": "(+2/+1)", "series": ["Capture at the levels of O_i in monoclinic ZrO₂", "Capture at the (+2/+1) level of O_i in monoclinic ZrO₂, alone and with a neighbouring defect", "Capture at the (+2/+1) level of interstitials in monoclinic ZrO₂", "Capture at the (+2/+1) level of interstitial O, in several hosts"], "method": "Every value is calculated by DFT, and not measured, in our plane-wave PAW DFT code. Each is under its method's name: the screened hybrid HSE06; DD-r²SCAN, which is r²SCAN with a share of 1/ε∞ = 0.206 of unscreened exact exchange; the middle-range hybrid HISS; or plain r²SCAN, whose gap is too narrow. The cell has 144 sites, on r²SCAN's lattice, with one mean-value k-point and smooth cutoffs centred on 510 eV (HSE06 and HISS) and 540 eV (DD-r²SCAN and r²SCAN). Each charge's start came from a search of many sites, shapes and spins in r²SCAN and HSE06, on an earlier build. HSE06 relaxed those starts. To find two states that a downhill path joins, one charge's structure is then given the other charge and relaxed. Each method relaxed both states at those spins, and followed each along the line through the minima, with closed shells kept unpolarised. Lower electronic states were searched for at both minima's structures, and not at the other points. The points take a looser SCF tolerance than the default, which moved a test's energy by under 0.2 meV. Where the carrier leaves its orbital on the defect, the difference of the two curves is extended as a straight line. Levels have Kumagai and Oba's correction (Phys. Rev. B 89, 195205), and count from that method's own band edges. The ions beyond the cell are added, as a second vibration that a point charge displaces, to the relaxation energies, Huang–Rhys factors, light, barriers and cross-sections. Cross-sections follow Alkauskas, Yan and Van de Walle (Phys. Rev. B 90, 075202), on each method's anharmonic curves. All take HSE06's electron–phonon coupling with the bands within 26 meV of the edge, uncorrected for the cell's charge, and a point charge's Sommerfeld factor at HSE06's harmonic mean mass. That analysis is by our own code. There is no spin–orbit coupling, dispersion term, vibrational entropy or narrowing of the gap by vibrations.", "lab_check": {"result": "This kind missed most of the marks that were set before it was compared with measurements. Only its levels passed. The figures are HSE06's, mostly for Si, Ge and GaN, and no gate oxide or silicon nitride was checked.", "levels": "Passed in HSE06 and DD-r²SCAN, and missed in the other two. 55 of 57 were found, and missed by 0.13 eV on average (10% of the gap), and by up to 0.67. DD-r²SCAN's missed by 0.13, HISS's by 0.18 and r²SCAN's by 0.28. Differences within a host missed by 0.14 eV, which is 90% of their mean size, though those over 0.2 eV had the right sign in 93% of pairs. The only three in oxides (Ga₂O₃ and ZnO) were all about 0.4 eV too shallow (34 to 71% of their depth). HSE06's gaps of GaN and AlN are 8% too narrow, and the other hybrids' 5 to 16% too wide. Oxides' gaps may be further off.", "relaxation_energies": "Missed. 20 were too large by 0.17 eV on average (53% of the measured mean), as an offset and not a factor, and the other hybrids' were larger still. In GaN about 0.07 eV of that comes from how the measured ones are defined. Changes within a host were good to 28%, and those over 0.1 eV had the right sign in 96% of pairs. Ten phonon energies were 37% too low, largely as they leave out the ions beyond the cell.", "light": "Missed. All 16 energies were too low, by 0.45 eV on average (17%; DD-r²SCAN's missed by 12% and HISS's by 11%) and by up to 1.3 in ZnO, though changes over 0.2 eV within a host all had the right sign. Ten widths in GaN were within 11% on average, but their order was unreliable.", "cross_sections": "Missed badly. 30 of 44 got a value. The 16 that release under three times their relaxation energy were off by a median factor of 10, and by up to 10⁵. The other 14 were off by a median factor of about 6,000, and by up to 10¹⁰ or more, nearly all too low, as were all 7 at attractive centres.", "barriers": "Missed. The cross-sections' own had a value for only 11, which missed by 0.02 eV on average, or as much as their size. Of the 16 classical barriers on the curves, 8 were under 0.1 eV, and the rest were 0.12 to 2.3 eV. So a high barrier or a small cross-section here doesn't show that the real capture is slow."}, "known_error": "A random sample, of 69 levels of 25 defects, was repeated in HSE06 in a cell about twice as large, at one k-point. In gaps over 2 eV the levels moved by 0.3% of the gap on average, the relaxation energies by 1.5% of their mean and the barriers by 5% of theirs. In narrower gaps those were 1.3%, 7% and 27%, the last mostly in a few cases. Cross-sections typically moved under twofold, but at worst by over 10⁵ (in Ge). By the later, fuller set of those repeats, about one in nine distances between the minima, and one in seven Huang–Rhys factors, moved by 10% or more. Searching 26 crossings in all coordinates changed their barriers by about 20% of their mean, and lowered 5 by over 0.1 eV. In a small cell, VASP's HSE06 repeated 172 sums of the two relaxation energies to 0.3% of their mean in the wider gaps, and to 0.5% in the narrower. In one more it ended in another electronic state, and was 55% higher. A barrier that rests on an extended curve is rough. Searching 61 defects again, with three times the random moves, found a lower state at 7 of their 183 stable charges (4%).", "definitions": "Q is the mass-weighted distance along the straight line from the higher charge's minimum (x = 0) to the lower's (x = 1). A charge's relaxation energy is its energy at the other's structure above its own minimum. Its phonon energy is from the cell's curvature along Q about that minimum, and its Huang–Rhys factor counts the phonons in its relaxation. A barrier on the curves is the least classical energy at which the two states meet, with the carrier at its band's edge. Tunnelling or a crossing off the line can make a real activation energy far lower, and a repulsive centre's field adds to it. Marcus's is (released − λ)²/4λ, for the mean relaxation energy λ, where the two are within twofold. A capture is inverted if it releases more than the final charge's relaxation energy. Light's energies are vertical ones, between the level and that band's edge. They're given where they lie in the gap and both charges keep the carrier on the defect, and don't show that it glows. A width is at half height, for a Gaussian. It takes one vibration along the line for all those in the cell, and so is narrower than they would give wherever soft and stiff ones both take part. A cross-section is for direct capture by many phonons alone, into one final structure, and is the coefficient over √(3kT/m), with the density-of-states mass. It leaves out capture through excited or hydrogen-like states, other vibrations, Auger capture and light, so a real one can be far larger. The carrier is taken to be in its band, though many oxides trap holes by themselves. A host's atom between the sites, with an empty site beside it, has sometimes just swung aside by about 1 Å, with its bonds whole. A small v is a vacancy.", "notes_with_values_in_HSE06_unless_they_name_another_method": ["In this host HSE06 traps a hole with no defect, about 0.18 eV from its band's edge. So a defect binds one only by as much as its level is deeper than that.", "Some of these results are doubtful; see the notes after them."], "band_gap_eV": {"HSE06": 5.29, "DD-r²SCAN": 6.01, "HISS": 6.14, "r²SCAN": 4.15}, "level_above_valence_band_eV": {"HSE06": 1.03, "DD-r²SCAN": 1.25, "HISS": 1.55, "r²SCAN": 0.14}, "distance_between_the_minima_u½Å": {"HSE06": 4.28, "DD-r²SCAN": 4.25, "HISS": 4.46, "r²SCAN": 4.01}, "longest_move_of_an_atom_Å": {"HSE06": 0.56, "DD-r²SCAN": 0.55, "HISS": 0.59, "r²SCAN": 0.52}, "part_of_each_relaxation_energy_from_ions_beyond_the_cell_eV": 0.27, "states": [{"charge": 2, "net_spin_μB": 0, "structure_in_HSE06": "One O lies between the sites, with 2 O at 1.42 to 1.43 Å and 2 Zr at 2.29 to 2.62 Å.", "relaxation_is_a_rough_one_from_an_extended_curve_in": "r²SCAN", "relaxation_energy_eV": {"HSE06": 1.69, "DD-r²SCAN": 1.74, "HISS": 2.31, "r²SCAN": 0.88}, "phonon_energy_meV": {"HSE06": 60, "DD-r²SCAN": 61, "HISS": 69, "r²SCAN": 48}, "Huang_Rhys_factor": {"HSE06": 27.0, "DD-r²SCAN": 27.0, "HISS": 33.0, "r²SCAN": 16.0}}, {"charge": 1, "net_spin_μB": 1, "structure_in_HSE06": "One O lies between the sites, with 1 O at 1.35 Å and 3 Zr at 2.19 to 2.79 Å.", "relaxation_energy_eV": {"HSE06": 3.88, "DD-r²SCAN": 3.99, "HISS": 4.39, "r²SCAN": 3.33}, "phonon_energy_meV": {"HSE06": 31, "DD-r²SCAN": 31, "HISS": 33, "r²SCAN": 30}, "Huang_Rhys_factor": {"HSE06": 120.0, "DD-r²SCAN": 120.0, "HISS": 130.0, "r²SCAN": 100.0}}], "electron_capture": {"reaction": "O_i(+2) + e⁻ → O_i(+1)", "centre": "attractive", "energy_released_eV": {"HSE06": 4.26, "DD-r²SCAN": 4.76, "HISS": 4.59, "r²SCAN": 4.01}, "barrier_rests_on_an_extended_curve_in": "HSE06, DD-r²SCAN, HISS and r²SCAN", "barrier_on_the_curves_eV": {"HSE06": "0.0 to 0.3, by where the extension begins", "DD-r²SCAN": "0.0 to 0.6, by where the extension begins", "HISS": "0.0 to 0.3, by where the extension begins", "r²SCAN": 0.06}, "Marcus's_barrier_eV": {"HISS": 0.12}, "emitted_light_eV": {"HSE06": 0.38, "DD-r²SCAN": 0.77, "HISS": 0.2, "r²SCAN": 0.68}, "no_cross_section": "No usable electron–phonon coupling was obtained."}, "hole_capture": {"reaction": "O_i(+1) + h⁺ → O_i(+2)", "centre": "repulsive", "energy_released_eV": {"HSE06": 1.03, "DD-r²SCAN": 1.25, "HISS": 1.55, "r²SCAN": 0.14}, "Marcus's_barrier_eV": {"HISS": 0.24}, "absorbed_light_that_frees_the_carrier_eV": {"HSE06": 4.91, "DD-r²SCAN": 5.24, "HISS": 5.93, "r²SCAN": 3.47}, "doubts_on_the_cross_section": "The coupling was taken at a minimum beyond the stretch over which the curves follow one orbital, so it may be another orbital's.", "direct_multiphonon_cross_section_at_300_K_cm²": {"HSE06": 4.1e-19, "DD-r²SCAN": 6.8e-18, "HISS": 2.9e-19, "r²SCAN": 1.9e-21}, "its_range_among_the_hybrids_in_decades": 1.4, "in_HSE06": {"coupling_eV_per_u½Å": 0.026, "coupling_taken_at": "O_i(+2)", "Sommerfeld_factor_at_300_K": 0.0033, "coefficient_at_300_K_cm³_per_s": 2.6e-12, "cross_section_cm²": {"150 K": 3.6e-21, "450 K": 3.8e-18}, "its_activation_energy_near_300_K_eV": 0.16}}, "agreement_between_methods": {"the_level_lies": {"in the gap's lower half": "HSE06, DD-r²SCAN, HISS and r²SCAN"}, "the_electron's_capture_is": {"inverted": "HSE06, DD-r²SCAN, HISS and r²SCAN"}, "the_hole's_capture_is": {"not inverted": "HSE06, DD-r²SCAN, HISS and r²SCAN"}, "range_of_λ_among_the_hybrids_as_percent_of_its_mean": 19}, "atoms_in_HSE06": {"orbital_that_takes_the_carrier": "By Löwdin's projections at x = 0.4 and one k-point, which can make like atoms differ, it has 39% on O1 (mostly p), 36% on O3 (mostly p) and 8% on O2 (mostly p), and 1% on the half of the atoms that is furthest from the defect.", "bonds_and_near_distances_that_change_most_Å_from_+2_to_+1": ["O3–O1 1.435 → 2.248", "Zr3–O1 3.058 → 2.791", "Zr4–O3 2.315 → 2.068", "Zr6–O3 2.366 → 2.146", "Zr4–O8 2.104 → 2.258", "O7–Zr1 2.161 → 2.285"], "columns": "atom | place at x = 0, in Å from the defect's middle | move to x = 1, in Å | moments at x = 0 and 1, in μB | Bader charges likewise", "nearest_atoms": ["O1 | 0.00 0.00 0.00 | 0.09 -0.25 0.15 | 0.00 0.53 | -0.15 -0.32", "O2 | 0.32 -1.32 -0.41 | 0.03 -0.14 0.04 | 0.00 0.19 | -0.69 -0.62", "O3 | -0.06 0.86 -1.15 | 0.13 0.40 -0.36 | 0.00 0.14 | -0.71 -1.25", "Zr1 | 1.98 0.03 -1.15 | -0.17 0.10 -0.01 | 0.00 0.00 | 2.70 2.72", "O4 | 0.04 -0.76 2.32 | -0.02 -0.07 0.07 | 0.00 0.09 | -1.32 -1.29", "O5 | -0.52 2.00 1.31 | 0.06 -0.07 -0.05 | 0.00 0.00 | -1.32 -1.33", "Zr2 | -1.65 0.41 2.00 | 0.02 -0.02 -0.02 | 0.00 0.00 | 2.75 2.74", "O6 | -2.37 -1.11 0.59 | -0.01 -0.02 0.01 | 0.00 0.00 | -1.38 -1.38", "O7 | 2.75 -1.08 0.54 | -0.03 0.02 0.03 | 0.00 0.00 | -1.39 -1.39", "Zr3 | 1.27 -2.25 1.64 | 0.02 -0.03 0.02 | 0.00 0.00 | 2.73 2.73", "Zr4 | -1.31 2.72 -0.56 | 0.09 -0.10 -0.07 | 0.00 0.00 | 2.73 2.74", "Zr5 | -1.40 -2.71 -0.66 | -0.02 -0.03 0.01 | 0.00 0.00 | 2.71 2.71", "Zr6 | -0.82 0.34 -3.33 | 0.03 0.10 0.03 | 0.00 0.00 | 2.73 2.73", "O8 | -2.34 4.14 0.59 | 0.00 0.00 0.00 | 0.00 0.00 | -1.38 -1.39"]}, "curves_in_HSE06": {"columns": "x | Q in u½Å | the cell's energy in eV above its own minimum, of O_i(+2) | of O_i(+1). Brackets mark a point that the curve leaves out, as one charge's electrons are changing their state there or before it, and a dash one that wasn't obtained.", "points": ["-0.41 | -1.78 | 2.670 | –", "-0.33 | -1.42 | 1.450 | –", "-0.24 | -1.01 | 0.619 | –", "-0.18 | -0.79 | 0.339 | (4.311)", "0.00 | 0.00 | 0.000 | (3.609)", "0.20 | 0.86 | 0.203 | 2.125", "0.40 | 1.71 | 0.564 | 0.989", "0.60 | 2.57 | 0.893 | 0.375", "0.80 | 3.43 | 1.168 | 0.085", "1.00 | 4.28 | 1.421 | 0.000", "1.25 | 5.37 | (1.771) | 0.129", "1.55 | 6.62 | (2.316) | 0.602", "1.83 | 7.85 | (3.095) | 1.399", "2.13 | 9.14 | (4.249) | 2.601"]}, "host_crystal": {"primitive_cell_Å": ["5.1534 0.0000 -0.0098", "0.0000 5.2249 0.0000", "-0.8617 0.0000 5.2606"], "supercell_matrix": [[-1, -2, -1], [1, -2, 1], [-2, 1, 1]], "nearest_image_Å": 12.5, "means_over_directions_in_r²SCAN": {"optical_permittivity": 4.86, "static_permittivity": 20.1, "mean_longitudinal_optical_phonon_meV": 87}, "masses_of_one_band_and_valley_in_HSE06": {"electron": {"density_of_states": 3.1, "harmonic_mean": 1.4}, "hole": {"density_of_states": 3.3, "harmonic_mean": 2.6}}}, "notes_on_the_results": {"notes_with_values_in_HSE06_unless_they_name_another_method": ["At the other charge's structure O_i(+2) has a lower electronic state than the one whose values are given: by 0.20 eV in HSE06 (net spin 2 μB), 0.27 eV in DD-r²SCAN (net spin 2 μB) and 0.35 eV in HISS (net spin 0 μB).", "O_i(+1) is never the lowest charge (a negative U), by at least 0.02 eV: +2 and 0 are equal at 1.01 eV from the valence band's edge.", "In HSE06, DD-r²SCAN and HISS the carrier changes its orbital on the defect between the minima. The curves keep to one orbital, so barriers beyond that change are less sure."]}, "run_times": ["HSE06 relaxation and search for lower electronic states in our DFT code, 3 runs (145 atoms): 23 to 26 s each on one H100.", "HSE06 in our DFT code: both charges' relaxations, the points of both curves, and the searches for lower electronic states (145 atoms): 201 s on one H100.", "HSE06 relaxation of the perfect supercell, and band edges in the primitive cell, in our DFT code (144 atoms): 16 s on one H200.", "HSE06 electron–phonon couplings with the band edges in our DFT code (145 atoms): 57 s on one H100.", "DD-r²SCAN in our DFT code: both charges' relaxations, the points of both curves, and the searches for lower electronic states (145 atoms): 257 s on one H100.", "DD-r²SCAN relaxation of the perfect supercell, and band edges in the primitive cell, in our DFT code (144 atoms): 24 s on one H200.", "HISS in our DFT code: both charges' relaxations, the points of both curves, and the searches for lower electronic states (145 atoms): 242 s on one H100.", "HISS relaxation of the perfect supercell, and band edges in the primitive cell, in our DFT code (144 atoms): 33 s on one H200.", "r²SCAN in our DFT code: both charges' relaxations, the points of both curves, and the searches for lower electronic states (145 atoms): 1,069 s on 32 vCPUs (AMD EPYC 9755).", "r²SCAN relaxation of the perfect supercell, and band edges in the primitive cell, in our DFT code (144 atoms): 12 s on 32 vCPUs (AMD EPYC)."]}